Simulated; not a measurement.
{"formula": "C12H9ClFNO3", "space_group": "P-1", "property": "refractive index and optical absorption", "method": {"name": "r²SCAN+rVV10 by independent particles, moved to HSE06's gap, without excitons, local fields, phonons or spin–orbit coupling", "program": "dft", "known_error": "In our tests on three crystals of molecules or rare-gas atoms the refractive index was 6 to 9% too high, partly because their relaxed cells are denser than the measured ones."}, "notes": ["Local fields, which are strong in a molecule or a molecular ion, would lower the index most along its bonds, and can halve the birefringence, though they hardly changed a carbonate's.", "The onsets rest on HSE06's gap, which is too narrow in such crystals, and leave out excitons, which lower a real edge and so take back much of that error, or reverse it. In our two tests, that gap lay 0.3 and 0.4 eV above the measured edge of absorption.", "Coordinates of k are in the reciprocal axes of the conventional cell.", "The remaining notes are on the crystal's structure and ground state.", "In a crystal of molecules, the gap in r²SCAN+rVV10 was typically 35 to 45% narrower than by G₀W₀ in our tests."], "structure": {"cell": {"a": 6.921, "b": 8.728, "c": 9.313, "alpha": 70.31, "beta": 77.01, "gamma": 82.69}, "sites": [["C", "2i", 0.1298, 0.1492, 0.315], ["C", "2i", 0.1572, 0.2082, 0.0369], ["C", "2i", 0.1743, 0.2303, 0.7636], ["C", "2i", 0.1956, 0.3019, 0.8823], ["C", "2i", 0.2168, 0.4211, 0.1223], ["C", "2i", 0.2457, 0.4676, 0.8394], ["C", "2i", 0.226, 0.4795, 0.2432], ["C", "2i", 0.2556, 0.5248, 0.9669], ["C", "2i", 0.2783, 0.6372, 0.2081], ["C", "2i", 0.3046, 0.6853, 0.9343], ["C", "2i", 0.3189, 0.0886, 0.3792], ["C", "2i", 0.3186, 0.7391, 0.0535], ["H", "2i", 0.025, 0.2125, 0.3858], ["H", "2i", 0.0553, 0.0482, 0.3112], ["H", "2i", 0.1123, 0.0846, 0.0701], ["H", "2i", 0.1953, 0.4047, 0.3638], ["H", "2i", 0.2468, 0.4382, 0.6215], ["H", "2i", 0.2811, 0.0011, 0.4956], ["H", "2i", 0.3317, 0.7653, 0.8152], ["H", "2i", 0.3921, 0.1865, 0.3903], ["H", "2i", 0.4227, 0.0276, 0.306], ["O", "2i", 0.1256, 0.0916, 0.7942], ["O", "2i", 0.2101, 0.3302, 0.618], ["O", "2i", 0.2783, 0.5607, 0.7009], ["N", "2i", 0.1679, 0.2619, 0.1534], ["Cl", "2i", 0.2979, 0.7094, 0.3534], ["F", "2i", 0.3736, 0.8894, 0.0239]], "relaxed_in": "r²SCAN+rVV10", "starting_structure": "a measured one from the Crystallography Open Database"}, "values": {"refractive_index_at_long_wavelengths": 1.85, "electronic_permittivity": 3.42, "refractive_index_at_589_nm": 1.92, "refractive_index_at_589_nm_by_polarisation": {"at 23° from a": 1.54, "at 49° from b": 2.01, "at 27° from c": 2.17}, "birefringence_at_long_wavelengths": 0.526, "birefringence_at_589_nm": 0.624, "abbe_number": 14, "onset_of_direct_absorption_at_1_per_μm_eV": 3.62, "onset_above_band_gap_eV": 0.14, "onset_of_direct_absorption_at_10_per_μm_eV": 3.77, "direct_absorption_at_589_nm_per_μm": 0, "efficiency_of_an_ideal_solar_cell_0.5_μm_thick_by_direct_absorption_percent": 0.8}, "ground_state": {"method": "r²SCAN+rVV10", "program": "dft", "energy_above_hull_meV_per_atom": 247, "magnetic_order": "none"}, "notes_on_the_results": {"notes": ["Every transition is moved up by 0.72 eV, which makes the least direct gap 3.62 eV, as in HSE06. The band gap in HSE06 is 3.48 eV, and without phonons nothing is absorbed between the two.", "The transition across r²SCAN+rVV10's least direct gap, at the zone-boundary point k = (0, 0.5, 0), is forbidden or nearly so: its Kane energy 2|p|²/m is under 0.01 eV. The first transition at that point whose mean Kane energy is 1 eV or more lies 0.67 eV higher.", "Some polarisation reaches 1 per μm at 3.62 eV, and at 4.28 eV all of them do, a spread of 0.66 eV. The first polarisation lies at 16° from c and the last at 29° from a, 71° apart.", "Up to 11 eV, the mean ε₂, smoothed by 0.1 eV, has peaks of 5.7 at 4.6 eV, 1.7 at 6.6 eV, 1.3 at 7.9 eV and 1.2 at 9.9 eV.", "The remaining notes are on the crystal's structure and ground state.", "Its volume ends 8% smaller than in the measured structure from which it began. The calculation leaves out thermal and zero-point expansion."]}, "run_times": {"this_property": ["HSE06 single point with band energies (54 atoms, 24 k-points, bands at 4 k-points): 49 s on 32 vCPUs (Intel Xeon).", "r²SCAN+rVV10 single point with independent-particle optics (54 atoms, 36 k-points, 221 bands, k·p interpolation between the k-points): 64 s on 16 vCPUs (Intel Xeon).", "r²SCAN+rVV10 single point with independent-particle optics (54 atoms, 36 k-points, 1 k-point for the optics, 75 empty bands): 39 s on 16 vCPUs (Intel Xeon).", "Together these used 54 vCPU-minutes."]}}